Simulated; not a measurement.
{"formula": "SrCa3Zn8", "space_group": "R3m", "property": "Bader charges", "method": {"name": "r²SCAN, with Bader's analysis of the density", "program": "our DFT code", "known_error": "In our tests on over 100 crystals, our DFT code's and VASP's mean charges of an element differed by 0.01 e in the median, and by about 0.3 e at most, in perchlorates, where our DFT code's match a calculation with all the electrons."}, "notes": ["A Bader charge is not an oxidation state: in a salt it's usually smaller, and in an alloy it also counts how the atoms share the space.", "Our own script averages the atoms' charges, and gives any maximum of the density on a bond between two like atoms of a non-metal or metalloid to those atoms.", "Electrons between the atoms, as in an electride, count as an atom's unless the density has a maximum there."], "structure": {"cell": {"a": 5.562, "c": 27.242}, "sites": [["Sr", "3a", 0, 0, 0], ["Ca", "3a", 0, 0, 0.1255], ["Ca", "3a", 0, 0, 0.4995], ["Ca", "3a", 0, 0, 0.6237], ["Zn", "3a", 0, 0, 0.3112], ["Zn", "3a", 0, 0, 0.8128], ["Zn", "9b", 0.1657, 0.8343, 0.3973], ["Zn", "9b", 0.1681, 0.8319, 0.8941]], "relaxed_in": "r²SCAN", "starting_structure": "a calculated one from the Alexandria database"}, "values": {"mean_charges_e": {"Sr": 1.21, "Ca": 1.3, "Zn": -0.64}, "mean_basin_volumes_Å3": {"Sr": 19.1, "Ca": 14.8, "Zn": 22.5}}, "ground_state": {"method": "r²SCAN", "program": "our DFT code", "energy_above_hull_meV_per_atom": 57, "magnetic_order": "none"}, "run_times": {"this_property": ["Our DFT code, r²SCAN single point with Bader charges (12 atoms, 392 k-points): 78 s on 4 vCPUs (Intel Xeon)."]}}